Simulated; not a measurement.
{"formula": "Ag2SnAsTe4", "space_group": "P2/m", "property": "optical response and colour of a metal", "method": {"name": "r²SCAN+rVV10", "program": "dft", "known_error": "In our tests on 21 metals, its reflectance near 633 nm missed the measured one by 4 percentage points in the median, but by 19 to 28 in copper, TiN and AuAl₂, and in an earlier test by 38 in VN."}, "notes": ["The spectrum is that of independent particles, without local fields or spin–orbit coupling. The free electrons' damping isn't calculated, but taken as 0.1 eV. The transitions between bands are smeared by 0.1 eV, and their lifetimes, which would smooth peaks and dips, are left out.", "A reflectance is a flat surface's at normal incidence, and the colour is that of its mirror reflection in daylight. They and ε are means over polarisations. The film is free-standing and has that mean ε, and the sunlight is AM1.5G. The sphere is far smaller than the wavelength, and a value for a range is a mean over photon energy. The dip is the lowest clear local minimum from 390 to 750 nm, and its place is only rough.", "r²SCAN+rVV10 puts the filled d bands of Ag too high, so any transitions from them begin too low, in a true metal by some tenths of an eV.", "The lowest plasmon is taken as the first energy at which ε₁ rises through zero with an ε₂ under 2, or under 5 if that zero is sharp. The strongest peak of energy loss can lie far higher. Over 8 eV ε₁ often grazes zero, so the plasmon can be many eV wide, and another zero could have counted. Its energy hasn't been tested against measurement."], "values": {"unscreened_plasma_energy_of_free_electrons_eV": 3.71, "least_unscreened_plasma_energy_over_polarisations_eV": 3.46, "polarisation_of_plasmon_and_onset": "in the direction in which the crystal conducts best", "lowest_plasmon_eV": 15.78, "interband_onset_eV": null, "reflectance_percent": {"450 nm": 66, "550 nm": 66, "633 nm": 67, "650 nm": 66}, "permittivity_at_633_nm": {"ε1": -2.8, "ε2": 44}, "dip_in_reflectance": {"wavelength_nm": 500, "reflectance_percent": 62}, "interband_ε2": {"0.5 eV": 11, "0.75 eV": 32, "1 eV": 38, "1.25 eV": 23, "1.5 eV": 40, "2 eV": 42, "3 eV": 21, "5 eV": 2.8}, "plasmonic_quality_−ε1/ε2_at_633_nm": 0.06, "colour_CIELAB": {"L*": 85, "a*": 2, "b*": 0, "C*": 2}, "sunlight_absorbed_by_an_opaque_piece_percent": 38, "daylight_through_a_10_nm_film_percent": 12, "width_of_hyperbolic_range_eV": 0.0, "absorption_of_a_small_sphere_in_water_um2_per_um3": {"400 to 700 nm": 8.8, "700 to 1350 nm": 2.8}, "mean_interband_ε2_from_800_to_2500_nm": 29}, "structure": {"cell": {"a": 7.277, "b": 4.196, "c": 7.273, "beta": 109.43}, "sites": [["Ag", "1a", 0, 0, 0], ["Ag", "1e", 0.5, 0.5, 0], ["Sn", "1f", 0, 0.5, 0.5], ["As", "1g", 0.5, 0, 0.5], ["Te", "2m", 0.2597, 0, 0.7573], ["Te", "2n", 0.2579, 0.5, 0.2496]], "relaxed_in": "r²SCAN+rVV10", "starting_structure": "a calculated one from the Alexandria database"}, "ground_state": {"method": "r²SCAN+rVV10", "program": "dft", "energy_above_hull_meV_per_atom": 21, "magnetic_order": "none"}, "notes_on_the_results": {"notes": ["The free electrons' plasma energy is 3.71 eV (3.9 at 9° from a, 3.7 along b and 3.5 nearly perpendicular to the ab plane). The plasmon is given for light polarised in the direction in which the crystal conducts best. That polarisation's ε₁ first rises through zero at 0.53 eV, but with an ε₂ of 22 that is too damped to count as a plasmon. The lowest zero that is sharp, or has little loss, is the plasmon at 15.78 eV.", "Up to 8 eV, the mean ε₂ of the transitions between bands has local peaks of 42 at 0.9 eV, 48 at 1.8 eV and 5.0 at 7.4 eV. For light polarised in the direction in which the crystal conducts best, the ε₂ of the transitions between bands is already over 1 at 0.3 eV, the lowest energy that is looked at, so no onset is given. A clear window, in which it stays under 1 just above the plasmon, is looked for only where the plasmon lies under 5 eV.", "At 633 nm, by axis, ε is −6.3 + 45i at 5° from c, −3.9 + 42i along b and 1.7 + 46i nearly perpendicular to the bc plane.", "The absorption of a small sphere of it in water has no strong, clear peak between 0.5 and 5 eV, but rises to 190 μm² per μm³ by 5 eV. The sphere's plasmon needs ε₁ near −3.5 and a small ε₂.", "From 6.65 eV to 7.38 eV, ε₁ is negative for one polarisation and positive for another, and that is the widest of several such stretches. But to count as hyperbolic it has to be larger in size than ε₂ in both, and no such range is 0.05 eV wide. Within that stretch it comes nearest at 6.85 eV, where ε is −0.52 + 3.4i along b and 0.47 + 3.0i perpendicular to the ab plane."]}, "run_times": {"this_property": ["r²SCAN+rVV10 single point with independent-particle optics (8 atoms, 288 k-points, 144-point k-mesh for the optics, 125 bands, k·p interpolation between the k-points): 41 s on 16 vCPUs (AMD EPYC)."]}}